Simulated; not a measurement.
{"step": "H2O* + O* → 2 OH*", "face": "Cu(111)", "about": "Part of a network of reactions for the thermal atomic layer deposition of Cu on itself. The slab was cut from the crystal at rev-vdW-DF2's lattice (a = 3.608 Å), and is 6.2 Å thick, with its lowest 50% of atoms held. In rev-vdW-DF2's tests of this slab with Cl, CO and an adatom, a finer k-mesh than the energies' moved an energy of adsorption by up to 0.02 eV (1.4%), a wider cell (where the site was the same) by 0.03 eV (2.2%), and more held layers by 0.04 eV (3.0%), where the percentages are of those energies' mean size.", "method": "Plane-wave PAW DFT in our DFT code. rev-vdW-DF2 made the structures and vibrations, from starts that learned potentials proposed, and r²SCAN+rVV10, optB88-vdW and RPBE are single points on those structures. optB88-vdW is close kin to rev-vdW-DF2, so their agreement shows little, and RPBE has no dispersion, so it binds large fragments too weakly. A star marks what is adsorbed. Each fragment is alone in its cell on a clean face, where a film that grows is crowded and rough. Energies are electronic, with no zero-point energy unless they say so. The slab is Cu64, with its lowest 32 atoms held, in a cell of 0.90 nm² by 22.5 Å, with a dipole correction. Its k-mesh is 2×2 shifted for structures and 4×4 shifted for energies, which are extrapolated from a Gaussian smearing of 0.2 eV. Each energy had a search for lower electronic states. rev-vdW-DF2's also tested for a magnet, and the other methods have spin only where it found one. Wavenumbers are with the slab held still, so by the reduced mass the stretch of a bond to one of its atoms is too low, by up to about half where that atom is much the lighter. Reactants and products are each at their lowest found, and apart, from runs that aren't among those timed here. Atoms count as bonded within 1.22 times the sum of their covalent radii plus 0.1 Å, and hollows of different stacking aren't told apart.", "search": "The learned potential PET-MAD began 18 scans and 40 guesses with the bonds half made, and refined the lowest, which it also tried at 24 other places. Another learned potential climbed from 32 copies of the lowest tops. DFT tried 2 of the lowest paths, and a lower one may exist. Moves between sites and conformers are taken to be faster than the step. One calculator jumped between all these structures, which is the likely cause of any warning on its trajectory's energy.", "known_errors": ["Against 15 barriers of small molecules on Ru, Rh, Ir and NiAl, derived from measurements (three are those of functionals that match molecular beams, one of them RPBE), the mean absolute error was 0.41 eV (46% of the mean size) in rev-vdW-DF2, 0.50 (55%) in r²SCAN+rVV10, 0.35 (39%) in optB88-vdW and 0.16 (18%) in RPBE. On average rev-vdW-DF2 put the 7 from the gas 0.56 eV (77%) too low, the 5 splittings on the surface 0.29 eV (31%) too low and the 3 recombinations 0.28 eV (22%) too high. In rev-vdW-DF2, 29 differences between them of over 0.2 eV (0.87 on average) were 58% off, and 86% had the right sign. So rev-vdW-DF2 missed our pass mark (0.2 eV and 25%, with differences under 50% off and 85% right in sign). RPBE met it. Trends between faces are barely tested. No measured case had a halogen, a precursor or a large ligand, or was on Mo or a silicide.", "A random 162 steps were searched again on PET-MAD alone, about three times as hard and from another seed. In rev-vdW-DF2 its top was over 0.1 eV lower (about 14% of a typical barrier) in 24, and that much higher in 11. Only 10 of the lower ones were converged saddles that lead to the products, and those were at most 0.5 eV lower.", "As a test of the program alone, VASP made r²SCAN+rVV10 single points on the same structures for 1099 steps of smaller fragments without spin. Its barriers differed from our DFT code's by a mean 0.004 eV (0.6% of their mean size), and by at most 0.03."], "outcome": "The top is a saddle that was converged on DFT's forces, with a negative curvature along its mode. DFT relaxations from its two sides gave the structures before and after it. Those could stop at 0.05 eV/Å, so either may be a shelf and no true minimum.", "top_above_the_reactants_eV": {"rev-vdW-DF2": -0.06, "r²SCAN+rVV10": -0.1, "optB88-vdW": -0.06, "RPBE": 0.08, "range": "0.18 eV, of values near zero (0.04 eV without RPBE)"}, "reaction_energy_eV": {"rev-vdW-DF2": -0.55, "r²SCAN+rVV10": -0.78, "optB88-vdW": -0.56, "RPBE": -0.26, "range": "0.52 eV, 97% of their mean size (0.23 eV without RPBE)", "signs": "agree"}, "rates": {"about": "By transition-state theory, at kT/h over the highest in free energy of the top and the two sides, with no tunnelling, diffusion or count of equivalent paths. Where two fragments meet, a constant is per site, and is to be multiplied by both coverages. The adsorbate's atoms vibrate harmonically on a rigid slab, with imaginary modes and those under 50 cm⁻¹ raised to that, which understates the entropy of what is loosely bound.", "°C": [200, 300, 400], "forward": {"rev-vdW-DF2_zero_point_change_to_the_top_eV": -0.09, "rev-vdW-DF2_prefactor_over_the_top_at_300_°C_per_s": "3.6e+11", "log10_rate_constant_per_s": {"rev-vdW-DF2": [13.0, 12.9, 12.6], "r²SCAN+rVV10": [13.0, 13.1, 13.0], "optB88-vdW": [13.0, 12.9, 12.6], "RPBE": [11.7, 11.7, 11.6], "range": [1.3, 1.4, 1.4], "range_without_RPBE": [0.0, 0.2, 0.4]}}, "backward": {"rev-vdW-DF2_zero_point_change_to_the_top_eV": -0.08, "rev-vdW-DF2_prefactor_over_the_top_at_300_°C_per_s": "9.9e+12", "log10_rate_constant_per_s": {"rev-vdW-DF2": [8.4, 9.3, 9.9], "r²SCAN+rVV10": [5.9, 7.5, 8.5], "optB88-vdW": [8.3, 9.3, 9.8], "RPBE": [10.2, 10.7, 11.0], "range": [4.3, 3.2, 2.5], "range_without_RPBE": [2.5, 1.8, 1.4]}}}, "in_rev-vdW-DF2": {"apart": {"H2O*": "no bond to the slab", "O*": "O to 3 Cu", "OH*": "O to 3 Cu"}, "along_the_path": {"before": {"eV_against_the_top_on_the_structures_mesh": -0.28, "parting_O1–H3_Å": 1.0, "forming_H3–O4_Å": 1.76, "bonded": "O to 1 Cu; O to 3 Cu"}, "top": {"eV_against_the_top_on_the_structures_mesh": 0.0, "parting_O1–H3_Å": 1.38, "forming_H3–O4_Å": 1.11, "bonded": "O to 1 Cu; O to 3 Cu"}, "after": {"eV_against_the_top_on_the_structures_mesh": -0.37, "parting_O1–H3_Å": 3.01, "forming_H3–O4_Å": 0.97, "bonded": "O to 2 Cu; O to 3 Cu"}}, "at_the_top": {"bonds_to_the_slab_Å": {"O1–Cu(s)": [1.95], "O4–Cu(s)": [1.97, 1.98, 2.02]}, "own_bonds_Å": {"O1–H2": 0.97, "H3–O4": 1.11}, "bader_charge_e": -1.08, "bader_charges_e": {"O1": -1.12, "H2": 0.54, "H3": 0.62, "O4": -1.12}, "work_function_eV": {"clean": 5.02, "with_it": 4.97}, "d_band_centre_of_the_bonded_atoms_when_clean_eV": -2.44, "largest_move_of_a_slab_atom_Å": 0.15, "wavenumbers_cm-1": "377i 70 167 285 332 389 432 671 893 1174 1570 3690", "structure_Å": "O1 0.00 0.00 2.00; H2 -0.11 -0.72 2.65; H3 1.24 0.56 1.84; O4 2.08 1.01 1.27; Cu(s) -0.40 -0.43 0.14; Cu(s) 2.24 -0.48 -0.01; Cu(s) 0.88 1.92 -0.01; Cu(s) 3.51 1.85 0.12"}}, "notes": ["In rev-vdW-DF2, r²SCAN+rVV10, optB88-vdW the top lies below the reactants or the products, so the barrier is only the rise to the higher of those."], "notes_on_the_results": {"doubts": ["The minimum just before the top, with the reactants side by side, lies 0.32 eV below them apart, so the barrier from there is that much higher."]}, "run_times": ["a search for a fragment's poses with the learned potential PET-MAD (67 atoms): 87 s on 16 vCPUs (AMD EPYC).", "a search for a step's saddles with the learned potential PET-MAD (68 atoms): 1,041 s on 16 vCPUs (Intel Xeon).", "rev-vdW-DF2 search for a saddle and its ends in our DFT code, with the learned potential PET-MAD choosing the steps (68 atoms): 653 s on 16 vCPUs (AMD EPYC).", "rev-vdW-DF2 relaxation of a slab in our DFT code (64 atoms): 33 s on 16 vCPUs (AMD EPYC).", "rev-vdW-DF2 single point on a slab in our DFT code, with a search for lower electronic states, 3 runs (64 to 68 atoms): 61 to 352 s each on 16 vCPUs (AMD EPYC, Intel Xeon).", "r²SCAN+rVV10 single point on a slab in our DFT code, with a search for lower electronic states, 2 runs (64 to 68 atoms): 156 to 168 s each on 16 vCPUs (AMD EPYC).", "optB88-vdW single point on a slab in our DFT code, with a search for lower electronic states, 2 runs (64 to 68 atoms): 51 to 69 s each on 16 vCPUs (AMD EPYC, Intel Xeon).", "RPBE single point on a slab in our DFT code, with a search for lower electronic states, 2 runs (64 to 68 atoms): 42 to 151 s each on 16 vCPUs (AMD EPYC, Intel Xeon).", "searches for saddles and their ends with a learned potential, and not DFT (68 atoms): 13 s on one shared H100.", "rev-vdW-DF2 force constants of an adsorbate by finite differences in our DFT code (68 atoms): 488 s on 16 vCPUs (Intel Xeon)."]}